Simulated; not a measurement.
{"formula": "HgCr2Se4", "space_group": "Fd-3m", "property": "formation and cohesive energy", "units": {"formation energy": "eV per atom", "cohesive energy": "eV per atom"}, "notes": ["These energies are for 0 K, without zero-point motion, and without spin–orbit coupling unless their method names it.", "The starting structure is a calculated one from the Materials Project, with 14 atoms in the primitive cell.", "The ground states with a U are in PBE+U (U = 2.8 eV on Cr).", "Each ground state has the lowest of a few collinear magnetic orders, which needn't be the real crystal's.", "A method without structure_from relaxed the crystal itself. Its time sums all of its runs on this crystal, with any search of magnetic orders. A method with structure_from starts from that ground state, whose runs its time leaves out, and so does one with relaxed_again_from, which then relaxes the crystal by its own method. Runs on elements and free atoms, which many crystals share, are mostly left out too. Machines differ, so like runs' times can differ severalfold. K-points are counted before symmetry."], "notes_on_several_methods": [{"methods": ["LDA", "AM05", "BLYP", "PBE", "PBEsol", "revPBE", "RPBE", "BEEF-vdW", "optB86b-vdW", "optB88-vdW", "PBE+D3", "rev-vdW-DF2", "revPBE+D3", "rVV10", "vdW-DF-cx", "vdW-DF2", "vdW-DF3-opt2", "MS2", "OFR2", "revTPSS", "r²SCAN", "r²SCAN+D3", "r²SCAN+D4", "r²SCAN+rVV10", "SCAN", "r²SCAN+rVV10, corrected for spin–orbit coupling", "r²SCAN, corrected for spin–orbit coupling"], "note": "The ground state's runs didn't search the filling of the open d or f shell, so a state of lower energy, perhaps with a gap, may have been missed."}], "caution": "Some of these results are doubtful; see the notes after them.", "calculated": {"the local density approximation": [{"method": "LDA", "program": "our DFT code", "notes": ["Its PAW files were made for PBE, and in tests two programs' LDA formation energies typically differed by 0.01 eV per atom, and by 0.02 in oxides."], "values": {"formation energy": -0.331}, "magnetic_order": "ferromagnetic", "vCPU_hours": 1.6, "longest_run": "Our DFT code, LDA single point (28 atoms, 64 k-points, spin-polarised, light settings): 5.1 min on 4 vCPUs (Intel Xeon)"}], "GGAs": [{"method": "AM05", "program": "VASP 6.6.1", "values": {"formation energy": -0.382}, "magnetic_order": "ferromagnetic"}, {"method": "BLYP", "program": "our DFT code", "values": {"formation energy": -0.419}, "magnetic_order": "ferromagnetic", "vCPU_hours": 1.1, "longest_run": "Our DFT code, BLYP single point (14 atoms, 8×8×8 k-mesh, spin-polarised): 4.2 min on 4 vCPUs (Intel Xeon)"}, {"method": "PBE", "program": "our DFT code", "values": {"formation energy": -0.452}, "magnetic_order": "ferromagnetic", "vCPU_hours": 1.8, "longest_run": "Our DFT code, PBE single point (14 atoms, 8×8×8 k-mesh, spin-polarised): 4.0 min on 4 vCPUs (Intel Xeon)"}, {"method": "PBEsol", "program": "our DFT code", "values": {"formation energy": -0.411}, "magnetic_order": "ferromagnetic", "vCPU_hours": 1.3, "longest_run": "Our DFT code, PBEsol single point (14 atoms, 8×8×8 k-mesh, spin-polarised): 4.0 min on 4 vCPUs (Intel Xeon)"}, {"method": "revPBE", "program": "our DFT code", "values": {"formation energy": -0.409}, "magnetic_order": "ferromagnetic", "vCPU_hours": 2.3, "longest_run": "Our DFT code, revPBE single point (14 atoms, 8×8×8 k-mesh, spin-polarised): 4.1 min on 4 vCPUs (Intel Xeon)"}, {"method": "RPBE", "program": "our DFT code", "values": {"formation energy": -0.395}, "magnetic_order": "ferromagnetic", "vCPU_hours": 2.0, "longest_run": "Our DFT code, RPBE single point (14 atoms, 8×8×8 k-mesh, spin-polarised): 4.0 min on 4 vCPUs (Intel Xeon)", "notes_on_the_results": {"notes": ["Its formation energy is from fcc Hg (space group Fm-3m, not its usual form), antiferromagnetic bcc Cr (space group Im-3m) and trigonal Se (space group P3_121)."]}}], "GGAs with dispersion forces": [{"method": "BEEF-vdW", "program": "VASP 6.6.1", "values": {"formation energy": -0.438}, "magnetic_order": "ferromagnetic", "notes_on_the_results": {"notes": ["Its formation energy is from fcc Hg (space group Fm-3m, not its usual form; BEEF-vdW hardly binds mercury, so this is a much expanded insulator, and not the metal), antiferromagnetic bcc Cr (space group Im-3m) and trigonal Se (space group P3_121)."]}}, {"method": "optB86b-vdW", "program": "VASP 6.6.1", "values": {"formation energy": -0.418}, "magnetic_order": "ferromagnetic"}, {"method": "optB88-vdW", "program": "VASP 6.6.1", "values": {"formation energy": -0.446}, "magnetic_order": "ferromagnetic"}, {"method": "PBE+D3", "program": "our DFT code", "caution": "Some of these results are doubtful; see the notes after them.", "values": {"formation energy": -0.486}, "magnetic_order": "ferromagnetic", "vCPU_hours": 1.4, "longest_run": "Our DFT code, PBE+D3 single point (14 atoms, 8×8×8 k-mesh, spin-polarised): 3.6 min on 4 vCPUs (Intel Xeon)"}, {"method": "rev-vdW-DF2", "program": "VASP 6.6.1", "values": {"formation energy": -0.415}, "magnetic_order": "ferromagnetic"}, {"method": "revPBE+D3", "program": "our DFT code", "caution": "Some of these results are doubtful; see the notes after them.", "values": {"formation energy": -0.541}, "magnetic_order": "ferromagnetic", "vCPU_hours": 1.4, "longest_run": "Our DFT code, revPBE+D3 single point (28 atoms, 64 k-points, spin-polarised, light settings): 5.5 min on 4 vCPUs (Intel Xeon)"}, {"method": "rVV10", "program": "VASP 6.6.1", "values": {"formation energy": -0.38}, "magnetic_order": "ferromagnetic"}, {"method": "vdW-DF-cx", "program": "VASP 6.6.1", "values": {"formation energy": -0.406}, "magnetic_order": "ferromagnetic"}, {"method": "vdW-DF2", "program": "VASP 6.6.1", "values": {"formation energy": -0.413}, "magnetic_order": "ferromagnetic", "notes_on_the_results": {"notes": ["Its formation energy is from fcc Hg (space group Fm-3m, not its usual form), antiferromagnetic bcc Cr (space group Im-3m) and trigonal Se (space group P3_121)."]}}, {"method": "vdW-DF3-opt2", "program": "VASP 6.6.1", "values": {"formation energy": -0.408}, "magnetic_order": "ferromagnetic"}], "meta-GGAs": [{"method": "LAK", "program": "VASP 6.6.1", "values": {"formation energy": -0.624}, "magnetic_order": "ferromagnetic", "notes_on_the_results": {"notes": ["Its formation energy is from fcc Hg (space group Fm-3m, not its usual form), antiferromagnetic bcc Cr (space group Im-3m) and trigonal Se (space group P3_121)."]}}, {"method": "MS2", "program": "VASP 6.6.1", "notes": ["In our tests on magnetic metals, MS2's runs in VASP on one structure settled in states up to 0.17 eV per atom apart."], "values": {"formation energy": -0.633}, "magnetic_order": "ferromagnetic"}, {"method": "OFR2", "program": "VASP 6.6.1", "notes": ["In our tests this functional took one or more elements, which it isn't run on, to energies that seem too low by over 0.1 eV per atom. A compound could do the same."], "values": {"formation energy": -0.567}, "magnetic_order": "ferromagnetic"}, {"method": "revTPSS", "program": "VASP 6.6.1", "notes": ["In our tests this functional took one or more elements, which it isn't run on, to energies that seem too low by over 0.1 eV per atom. A compound could do the same."], "values": {"formation energy": -0.477}, "magnetic_order": "ferromagnetic"}, {"method": "r²SCAN", "program": "our DFT code", "values": {"formation energy": -0.701, "cohesive energy": 3.21}, "magnetic_order": "ferromagnetic", "vCPU_hours": 1.7, "longest_run": "Our DFT code, r²SCAN relaxation (28 atoms, 256 k-points, spin-polarised, 4 steps): 1.8 min on 16 vCPUs (AMD EPYC)"}, {"method": "r²SCAN", "program": "VASP 6.6.1", "values": {"formation energy": -0.706, "cohesive energy": 3.21}, "magnetic_order": "ferromagnetic"}, {"method": "r²SCAN+D3", "program": "our DFT code", "caution": "Some of these results are doubtful; see the notes after them.", "values": {"formation energy": -0.728}, "magnetic_order": "ferromagnetic", "vCPU_hours": 2.1, "longest_run": "Our DFT code, r²SCAN+D3 relaxation (28 atoms, 256 k-points, spin-polarised, 4 steps): 3.1 min on 16 vCPUs (Intel Xeon)"}, {"method": "r²SCAN+D4", "program": "our DFT code", "values": {"formation energy": -0.719}, "magnetic_order": "ferromagnetic", "vCPU_hours": 1.8, "longest_run": "Our DFT code, r²SCAN+D4 single point (28 atoms, 256 k-points, spin-polarised): 1.9 min on 16 vCPUs (Intel Xeon)"}, {"method": "r²SCAN+rVV10", "program": "our DFT code", "values": {"formation energy": -0.696, "cohesive energy": 3.42}, "magnetic_order": "ferromagnetic", "vCPU_hours": 3.3, "longest_run": "Our DFT code, r²SCAN+rVV10 relaxation (28 atoms, 256 k-points, spin-polarised, 4 steps): 3.4 min on 16 vCPUs (Intel Xeon)"}, {"method": "SCAN", "program": "VASP 6.6.1", "values": {"formation energy": -0.671}, "magnetic_order": "ferromagnetic"}, {"method": "r²SCAN+rVV10, corrected for spin–orbit coupling", "program": "our DFT code", "structure_from": "r²SCAN+rVV10", "spin_orbit_shift_from": {"formation energy": "r²SCAN+rVV10+SOC in our DFT code"}, "values": {"formation energy": -0.7}, "vCPU_hours": 1.5, "longest_run": "Our DFT code, r²SCAN+rVV10+SOC single point with density of states (14 atoms, 4×4×4 k-mesh, 8×8×8 k-mesh for the density of states): 4.1 min on 16 vCPUs (Intel Xeon)"}, {"method": "r²SCAN, corrected for spin–orbit coupling", "program": "our DFT code", "structure_from": "r²SCAN", "spin_orbit_shift_from": {"formation energy": "r²SCAN+SOC in our DFT code"}, "values": {"formation energy": -0.706}, "vCPU_hours": 1.9, "longest_run": "Our DFT code, r²SCAN+SOC single point with density of states (14 atoms, 4×4×4 k-mesh, 8×8×8 k-mesh for the density of states): 6.0 min on 16 vCPUs (Intel Xeon)"}], "functionals with a Hubbard U": [{"method": "PBE+U", "program": "our DFT code", "is_fitted_to_such_measurements": true, "notes": ["The reference energies of O₂, F₂, Cl₂ and each metal with a U, and most values of U, were fitted to measured formation enthalpies, which may have included this crystal's."], "values": {"formation energy": -0.521}, "magnetic_order": "ferromagnetic", "vCPU_hours": 2.0, "longest_run": "Our DFT code, PBE+U single point (14 atoms, 8×8×8 k-mesh, spin-polarised): 3.3 min on 4 vCPUs (Intel Xeon)"}], "hybrid functionals": [{"method": "B3LYP", "program": "our DFT code", "values": {"formation energy": -0.685}, "magnetic_order": "ferromagnetic", "vCPU_hours": 14, "longest_run": "Our DFT code, B3LYP single point (28 atoms, 16 k-points, spin-polarised): 5.7 min on 32 vCPUs (Intel Xeon)"}, {"method": "HSE06", "program": "our DFT code", "values": {"formation energy": -0.742}, "magnetic_order": "ferromagnetic", "vCPU_hours": 18, "longest_run": "Our DFT code, HSE06 single point (28 atoms, 16 k-points, spin-polarised): 15 min on 32 vCPUs (Intel Xeon)"}, {"method": "HSE06+D3", "program": "our DFT code", "caution": "Some of these results are doubtful; see the notes after them.", "values": {"formation energy": -0.826}, "magnetic_order": "ferromagnetic", "vCPU_hours": 15, "longest_run": "Our DFT code, HSE06+D3 relaxation (28 atoms, 16 k-points, spin-polarised, 5 steps): 5.3 min on 32 vCPUs (Intel Xeon)"}, {"method": "HSEsol", "program": "our DFT code", "values": {"formation energy": -0.756}, "magnetic_order": "ferromagnetic", "vCPU_hours": 30, "longest_run": "Our DFT code, HSEsol relaxation (28 atoms, 16 k-points, spin-polarised, 5 steps): 21 min on 32 vCPUs (Intel Xeon)"}, {"method": "PBE0", "program": "our DFT code", "values": {"formation energy": -0.744}, "magnetic_order": "ferromagnetic", "vCPU_hours": 10, "longest_run": "Our DFT code, PBE0 single point (28 atoms, 16 k-points, spin-polarised): 3.7 min on 32 vCPUs (AMD EPYC)"}, {"method": "r²SCAN0", "program": "our DFT code", "values": {"formation energy": -0.843}, "magnetic_order": "ferromagnetic", "vCPU_hours": 12, "longest_run": "Our DFT code, r²SCAN0 single point (28 atoms, 16 k-points, spin-polarised): 4.8 min on 32 vCPUs (AMD EPYC)"}, {"method": "r²SCANh", "program": "our DFT code", "values": {"formation energy": -0.771}, "magnetic_order": "ferromagnetic", "vCPU_hours": 12, "longest_run": "Our DFT code, r²SCANh single point (28 atoms, 16 k-points, spin-polarised): 3.6 min on 32 vCPUs (AMD EPYC)"}, {"method": "HSE06, corrected for spin–orbit coupling", "program": "our DFT code", "structure_from": "HSE06", "spin_orbit_shift_from": {"formation energy": "r²SCAN+SOC in our DFT code"}, "values": {"formation energy": -0.746}, "vCPU_hours": 2.2, "longest_run": "Our DFT code, r²SCAN+SOC single point with density of states (14 atoms, 4×4×4 k-mesh, 8×8×8 k-mesh for the density of states): 4.7 min on 16 vCPUs (Intel Xeon)"}]}, "notes_on_the_results": {"notes_on_several_methods": [{"methods": ["PBE+D3", "revPBE+D3", "r²SCAN+D3", "HSE06+D3"], "note": "D3's coefficients change steeply with this crystal's size, which may have given it a false cell, energy, modulus or magnetic order."}]}}